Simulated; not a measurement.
{"formula": "Ce2Hf2O5Se2", "space_group": "I4/mmm", "property": "magnetic ordering temperature, exchange couplings and magnons", "method": {"name": "r²SCAN fit to collinear orders' energies, with a classical Monte Carlo", "program": "The DFT code and UppASD 6.0.2", "known_error": "Our tests had too few crystals with such spins to give its error."}, "notes": ["These values belong to the calculated collinear order, which may well not be the real one, and another order would have others.", "The Curie–Weiss temperature is much rougher than an ordering temperature, and can have the wrong sign where couplings compete.", "With the same couplings, quantum spins S would have mean-field and Curie–Weiss temperatures (S + 1)/S times as large as these classical ones.", "The remaining notes are on the crystal's structure and ground state.", "r²SCAN leaves the 4f electron of trivalent Ce at the Fermi level, which can make an insulator a metal. A partly filled 4f shell has several states in r²SCAN, and a calculation can end in one that is up to 0.1 eV per atom above the lowest.", "Beside the open 4f shell of trivalent Ce, Eu or Yb, the gap in r²SCAN usually opens at the 4f levels, and was 4 to 8 times too narrow in our tests on five oxides.", "r²SCAN can choose the wrong magnetic order, or give one to a crystal that really has none."], "caution": "Some of these results are doubtful; see the notes after them.", "values": {"curie_temperature_K": null}, "structure": {"cell": {"a": 4.033, "c": 24.736}, "sites": [["Ce", "4e", 0, 0, 0.3354], ["Hf", "4e", 0, 0, 0.0782], ["O", "2a", 0, 0, 0], ["O", "8g", 0, 0.5, 0.0992], ["Se", "4e", 0, 0, 0.2042]], "relaxed_in": "r²SCAN", "starting_structure": "a calculated one from the Alexandria database"}, "ground_state": {"method": "r²SCAN", "program": "dft", "energy_above_hull_meV_per_atom": 21, "magnetic_order": "ferromagnetic", "kind_of_order_is_decided_in_this_method": false}, "notes_on_the_results": {"notes": ["Because of the f moments of Ce, none of the figures below is given as a value.", "The couplings are from the energies of collinear orders, with the relaxed crystal held. 11 runs were made, in cells of up to 22 atoms, of which 1 is left out, for moments that changed their sizes or directions. The k-meshes have 48 to 100 points.", "They are fitted to E = −Σ J e·e over pairs of unit vectors, so a positive J favours parallel spins. There are 4 couplings, out to 8.1 Å, which take in those of longer bonds. The fit has no separate term for 2 bonds within that reach, the shortest at 7.65 Å, so their couplings are either missing or taken in by others. The model lacks a coupling between spins two steps apart along a row of neighbours, at 8.1 Å, which no order in a merely doubled cell can show. The fit misses the energies by 0.00 meV per spin, where those energies span 19 meV per spin. The spins are Ce 1.0 μB, by the orders' net moments. Spin–orbit coupling is left out, and the functional describes the f moments of Ce badly, so what follows may be far from the truth.", "The chief couplings in meV, each with the first atom's number of such neighbours: Ce–Ce +4.61 (4 at 4.03 Å), +0.18 (4 at 5.10 Å), −1.55 (4 at 5.70 Å), +0.01 (1 at 8.14 Å).", "All of one atom's couplings add up to: Ce +13.0 meV.", "In the model this order is stable against every small turn, so no spiral, canting or other order lies lower. But the coupling that the model lacks, two steps along a row, can turn such an order into a spiral, and usually lowers the ordering temperature. So a spiral isn't ruled out for the crystal.", "In a classical Monte Carlo (UppASD) it orders at 19 K, against 50 K in mean field. In one direction its order has next to no stiffness, since its layers or chains are hardly coupled or since couplings cancel, and a lone layer or chain of such spins never quite orders. So the Monte Carlo's figure is only an estimate: the temperature at which the order spreads across the finite sample that was simulated, or across one of its layers. Whether and where the real crystal orders would depend on its anisotropy and on quantum fluctuations, which are left out. Couplings that oppose this order cancel 32% of those that favour it. The Monte Carlo's figure is sensitive to errors in that share. The Curie–Weiss temperature is +50 K for these classical spins.", "Magnons, by UppASD's linear spin-wave theory without anisotropy: their band is 75 meV wide, and the stiffness D of ħω = Dq² is 14 meV Å², the geometric mean of three principal values that run from 1.1 to 52. That is an exchange stiffness A of 0.06 pJ/m.", "The remaining notes are on the crystal's structure and ground state.", "The magnetic order is undecided, since the lowest states are too close to rank with confidence.", "The gap depends on the order: in r²SCAN and on the same k-points, another state, with opposed spins and no net moment, has a gap that is 0.21 eV wider."]}, "run_times": {"this_property": ["r²SCAN single point, 8 runs (spin-polarised): from 59 s (11 atoms, 100 k-points) to 7.8 min (22 atoms, 48 k-points) on 4 vCPUs (Intel Xeon), summing to 25 min.", "r²SCAN single point, 3 runs (22 atoms, 60 k-points, spin-polarised): 65 s to 2.6 min each on 16 vCPUs (Intel Xeon), summing to 4.8 min.", "UppASD, classical Heisenberg Monte Carlo temperature scan with the model's ground state and spin waves (2 spins and 13 couplings per cell, supercells of some thousands of spins): 26 s on 16 vCPUs (AMD EPYC).", "Together these used 3.1 vCPU-hours."]}}